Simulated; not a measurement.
{"series": "Responses to fields and strains: Wurtzites with 8 Y on cation sites, in a cell of 48 formula units, as a film at 0% strain", "what_changes": "the host", "about": "These values are gathered from the members' own records, and the series may have further members that aren't given here. A pair of members is compared in the methods that have both. The methods disagree on it if two put it in opposite orders, each by more than any stated margin, and it's otherwise too close to tell if one is within that margin. Signs are counted likewise. A percentage is null where the mean size is within the margin. Agreement between methods doesn't show that they're right.", "quantities": [{"quantity": "the wurtzite phase's static permittivity along c", "methods_and_checks": [{"for": ["AlN", "Al0.75Sc0.25N", "Al0.67Sc0.33N"], "about": "DFT, for one domain at 0 K, from structures that the learned potential PET-MAD proposed. Each functional has its own relaxations. Against measurements, the static permittivity of stress-free cells in r²SCAN+rVV10 had errors of −35 to +15% (9 values) in AlN and its alloys."}, {"for": ["GaN"], "about": "DFT, for one domain at 0 K, from structures that the learned potential PET-MAD proposed. Each functional has its own relaxations. Against measurements, the static permittivity of stress-free cells in r²SCAN+rVV10 had errors of +0 to +1% (2 values) in GaN."}], "members": [{"member": "AlN", "r²SCAN+rVV10": 11.35, "r²SCAN": 11.4, "PBEsol": 12.12, "LDA": 11.83}, {"member": "GaN", "r²SCAN+rVV10": 12.55, "r²SCAN": 12.65, "PBEsol": 13.28, "LDA": 12.81}, {"member": "Al0.75Sc0.25N", "r²SCAN+rVV10": 14.36, "r²SCAN": 14.39, "PBEsol": 15.45, "LDA": 15.21}, {"member": "Al0.67Sc0.33N", "r²SCAN+rVV10": 15.77, "r²SCAN": 15.66, "PBEsol": 17.22, "LDA": 17.16}], "agreement": {"margin": 0.05, "all methods": {"on_each_member's_sign": {"agree": 4, "disagree": 0}, "on_each_pair's_order": {"agree": 6, "disagree": 0}}, "r²SCAN against r²SCAN+rVV10": {"on_each_member's_sign": {"agree": 4, "disagree": 0}, "on_each_pair's_order": {"agree": 6, "disagree": 0}, "mean_difference": 0.0175, "mean_absolute_difference_as_percent_of_the_mean_size": 0.5, "mean_absolute_difference_in_changes_between_members_as_percent_of_their_mean_size": 4.3}, "PBEsol against r²SCAN+rVV10": {"on_each_member's_sign": {"agree": 4, "disagree": 0}, "on_each_pair's_order": {"agree": 6, "disagree": 0}, "mean_difference": 1.01, "mean_absolute_difference_as_percent_of_the_mean_size": 7.5, "mean_absolute_difference_in_changes_between_members_as_percent_of_their_mean_size": 16.5}, "LDA against r²SCAN+rVV10": {"on_each_member's_sign": {"agree": 4, "disagree": 0}, "on_each_pair's_order": {"agree": 6, "disagree": 0}, "mean_difference": 0.745, "mean_absolute_difference_as_percent_of_the_mean_size": 5.5, "mean_absolute_difference_in_changes_between_members_as_percent_of_their_mean_size": 25.0}}}, {"quantity": "the wurtzite phase's e33, in C/m²", "methods_and_checks": [{"for": ["AlN", "Al0.75Sc0.25N", "Al0.67Sc0.33N"], "about": "DFT, for one domain at 0 K, from structures that the learned potential PET-MAD proposed. Each functional has its own relaxations. Against measurements, the constants e of stress-free cells in r²SCAN+rVV10 had errors of −13 to +24% (14 values) in AlN and its alloys."}, {"for": ["GaN"], "about": "DFT, for one domain at 0 K, from structures that the learned potential PET-MAD proposed. Each functional has its own relaxations. This quantity wasn't checked against measurements in GaN."}], "members": [{"member": "AlN", "r²SCAN+rVV10": 1.79, "r²SCAN": 1.74, "PBEsol": 1.91, "LDA": 1.98}, {"member": "GaN", "r²SCAN+rVV10": 1.36, "r²SCAN": 1.29, "PBEsol": 1.35, "LDA": 1.43}, {"member": "Al0.75Sc0.25N", "r²SCAN+rVV10": 2.54, "r²SCAN": 2.45, "PBEsol": 2.73, "LDA": 2.87}, {"member": "Al0.67Sc0.33N", "r²SCAN+rVV10": 2.94, "r²SCAN": 2.82, "PBEsol": 3.2, "LDA": 3.38}], "agreement": {"margin": 0.015, "all methods": {"on_each_member's_sign": {"agree": 4, "disagree": 0}, "on_each_pair's_order": {"agree": 6, "disagree": 0}}, "r²SCAN against r²SCAN+rVV10": {"on_each_member's_sign": {"agree": 4, "disagree": 0}, "on_each_pair's_order": {"agree": 6, "disagree": 0}, "mean_difference": -0.0825, "mean_absolute_difference_as_percent_of_the_mean_size": 3.8, "mean_absolute_difference_in_changes_between_members_as_percent_of_their_mean_size": 4.2}, "PBEsol against r²SCAN+rVV10": {"on_each_member's_sign": {"agree": 4, "disagree": 0}, "on_each_pair's_order": {"agree": 6, "disagree": 0}, "mean_difference": 0.14, "mean_absolute_difference_as_percent_of_the_mean_size": 6.7, "mean_absolute_difference_in_changes_between_members_as_percent_of_their_mean_size": 16.0}, "LDA against r²SCAN+rVV10": {"on_each_member's_sign": {"agree": 4, "disagree": 0}, "on_each_pair's_order": {"agree": 6, "disagree": 0}, "mean_difference": 0.257, "mean_absolute_difference_as_percent_of_the_mean_size": 11.9, "mean_absolute_difference_in_changes_between_members_as_percent_of_their_mean_size": 22.8}}}, {"quantity": "the wurtzite phase's d33 with its plane clamped, in pm/V", "methods_and_checks": [{"for": ["AlN", "Al0.75Sc0.25N", "Al0.67Sc0.33N"], "about": "DFT, for one domain at 0 K, from structures that the learned potential PET-MAD proposed. Each functional has its own relaxations. Against measurements, the constants d of stress-free cells in r²SCAN+rVV10 had errors of −22 to +28% (9 values) in AlN and its alloys."}, {"for": ["GaN"], "about": "DFT, for one domain at 0 K, from structures that the learned potential PET-MAD proposed. Each functional has its own relaxations. This quantity wasn't checked against measurements in GaN."}], "members": [{"member": "AlN", "r²SCAN+rVV10": 6.15, "r²SCAN": 5.98, "PBEsol": 7.18, "LDA": 7.13}, {"member": "GaN", "r²SCAN+rVV10": 4.8, "r²SCAN": 4.6, "PBEsol": 5.05, "LDA": 5.03}, {"member": "Al0.75Sc0.25N", "r²SCAN+rVV10": 13.05, "r²SCAN": 12.55, "PBEsol": 15.88, "LDA": 16.09}, {"member": "Al0.67Sc0.33N", "r²SCAN+rVV10": 17.49, "r²SCAN": 16.56, "PBEsol": 21.83, "LDA": 22.37}], "agreement": {"margin": 0.05, "all methods": {"on_each_member's_sign": {"agree": 4, "disagree": 0}, "on_each_pair's_order": {"agree": 6, "disagree": 0}}, "r²SCAN against r²SCAN+rVV10": {"on_each_member's_sign": {"agree": 4, "disagree": 0}, "on_each_pair's_order": {"agree": 6, "disagree": 0}, "mean_difference": -0.45, "mean_absolute_difference_as_percent_of_the_mean_size": 4.3, "mean_absolute_difference_in_changes_between_members_as_percent_of_their_mean_size": 5.7}, "PBEsol against r²SCAN+rVV10": {"on_each_member's_sign": {"agree": 4, "disagree": 0}, "on_each_pair's_order": {"agree": 6, "disagree": 0}, "mean_difference": 2.11, "mean_absolute_difference_as_percent_of_the_mean_size": 20.4, "mean_absolute_difference_in_changes_between_members_as_percent_of_their_mean_size": 31.3}, "LDA against r²SCAN+rVV10": {"on_each_member's_sign": {"agree": 4, "disagree": 0}, "on_each_pair's_order": {"agree": 6, "disagree": 0}, "mean_difference": 2.28, "mean_absolute_difference_as_percent_of_the_mean_size": 22.0, "mean_absolute_difference_in_changes_between_members_as_percent_of_their_mean_size": 35.6}}}, {"quantity": "the wurtzite phase's thickness coupling kt², in %", "methods_and_checks": [{"for": ["AlN", "Al0.75Sc0.25N", "Al0.67Sc0.33N"], "about": "DFT, for one domain at 0 K, from structures that the learned potential PET-MAD proposed. Each functional has its own relaxations. Against measurements, the coupling of stress-free cells in r²SCAN+rVV10 had errors of −4 to +94% (7 values) in AlN and its alloys."}, {"for": ["GaN"], "about": "DFT, for one domain at 0 K, from structures that the learned potential PET-MAD proposed. Each functional has its own relaxations. This quantity wasn't checked against measurements in GaN."}], "members": [{"member": "AlN", "r²SCAN+rVV10": 9.9, "r²SCAN": 9.3, "PBEsol": 11.3, "LDA": 11.9}, {"member": "GaN", "r²SCAN+rVV10": 5.5, "r²SCAN": 5.0, "PBEsol": 5.5, "LDA": 5.9}, {"member": "Al0.75Sc0.25N", "r²SCAN+rVV10": 20.7, "r²SCAN": 19.5, "PBEsol": 24.1, "LDA": 25.5}, {"member": "Al0.67Sc0.33N", "r²SCAN+rVV10": 26.9, "r²SCAN": 25.2, "PBEsol": 31.4, "LDA": 33.2}], "agreement": {"margin": 0.15, "all methods": {"on_each_member's_sign": {"agree": 4, "disagree": 0}, "on_each_pair's_order": {"agree": 6, "disagree": 0}}, "r²SCAN against r²SCAN+rVV10": {"on_each_member's_sign": {"agree": 4, "disagree": 0}, "on_each_pair's_order": {"agree": 6, "disagree": 0}, "mean_difference": -1.0, "mean_absolute_difference_as_percent_of_the_mean_size": 6.3, "mean_absolute_difference_in_changes_between_members_as_percent_of_their_mean_size": 5.6}, "PBEsol against r²SCAN+rVV10": {"on_each_member's_sign": {"agree": 4, "disagree": 0}, "on_each_pair's_order": {"agree": 6, "disagree": 0}, "mean_difference": 2.33, "mean_absolute_difference_as_percent_of_the_mean_size": 14.8, "mean_absolute_difference_in_changes_between_members_as_percent_of_their_mean_size": 20.7}, "LDA against r²SCAN+rVV10": {"on_each_member's_sign": {"agree": 4, "disagree": 0}, "on_each_pair's_order": {"agree": 6, "disagree": 0}, "mean_difference": 3.38, "mean_absolute_difference_as_percent_of_the_mean_size": 21.4, "mean_absolute_difference_in_changes_between_members_as_percent_of_their_mean_size": 27.3}}}, {"quantity": "the wurtzite phase's C33, in GPa", "methods_and_checks": [{"for": ["AlN", "Al0.75Sc0.25N", "Al0.67Sc0.33N"], "about": "DFT, for one domain at 0 K, from structures that the learned potential PET-MAD proposed. Each functional has its own relaxations. Against measurements, the stiffness of stress-free cells in r²SCAN+rVV10 had errors of −16 to +14% (19 values) in AlN and its alloys."}, {"for": ["GaN"], "about": "DFT, for one domain at 0 K, from structures that the learned potential PET-MAD proposed. Each functional has its own relaxations. Against measurements, the stiffness of stress-free cells in r²SCAN+rVV10 had errors of −2 to +5% (5 values) in GaN."}], "members": [{"member": "AlN", "r²SCAN+rVV10": 291.0, "r²SCAN": 291.0, "PBEsol": 265.0, "LDA": 278.0}, {"member": "GaN", "r²SCAN+rVV10": 283.0, "r²SCAN": 281.0, "PBEsol": 267.0, "LDA": 284.0}, {"member": "Al0.75Sc0.25N", "r²SCAN+rVV10": 194.0, "r²SCAN": 195.0, "PBEsol": 172.0, "LDA": 178.0}, {"member": "Al0.67Sc0.33N", "r²SCAN+rVV10": 168.0, "r²SCAN": 170.0, "PBEsol": 147.0, "LDA": 151.0}], "agreement": {"margin": 1.5, "all methods": {"on_each_member's_sign": {"agree": 4, "disagree": 0}, "on_each_pair's_order": {"agree": 5, "disagree": 1}}, "r²SCAN against r²SCAN+rVV10": {"on_each_member's_sign": {"agree": 4, "disagree": 0}, "on_each_pair's_order": {"agree": 6, "disagree": 0}, "mean_difference": 0.25, "mean_absolute_difference_as_percent_of_the_mean_size": 0.5, "mean_absolute_difference_in_changes_between_members_as_percent_of_their_mean_size": 2.8}, "PBEsol against r²SCAN+rVV10": {"on_each_member's_sign": {"agree": 4, "disagree": 0}, "on_each_pair's_order": {"agree": 5, "disagree": 1}, "mean_difference": -21.2, "mean_absolute_difference_as_percent_of_the_mean_size": 9.1, "mean_absolute_difference_in_changes_between_members_as_percent_of_their_mean_size": 6.8}, "LDA against r²SCAN+rVV10": {"on_each_member's_sign": {"agree": 4, "disagree": 0}, "on_each_pair's_order": {"agree": 5, "disagree": 1}, "mean_difference": -11.2, "mean_absolute_difference_as_percent_of_the_mean_size": 5.0, "mean_absolute_difference_in_changes_between_members_as_percent_of_their_mean_size": 12.4}}}]}